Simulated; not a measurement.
{"formula": "Mn3Ni12Sb", "space_group": "P4/mmm", "property": "Bader charges", "method": {"name": "r²SCAN, with Bader's analysis of the density", "program": "our DFT code", "known_error": "In our tests on over 100 crystals, our DFT code's and VASP's mean charges of an element differed by 0.01 e in the median, and by about 0.3 e at most, in perchlorates, where our DFT code's match a calculation with all the electrons."}, "notes": ["Sites are numbered by element in the order of the structure's list, and are given only where an element's atoms differ by 0.05 e or more.", "A Bader charge is not an oxidation state: in a salt it's usually smaller, and in an alloy it also counts how the atoms share the space.", "Our own script averages the atoms' charges, and gives any maximum of the density on a bond between two like atoms of a non-metal or metalloid to those atoms.", "Electrons between the atoms, as in an electride, count as an atom's unless the density has a maximum there.", "The values leave out spin–orbit coupling.", "The remaining notes are on the crystal's structure and ground state.", "r²SCAN can give a metal moments that are too large, or that the real one lacks, and can choose the wrong order."], "structure": {"cell": {"a": 3.601, "c": 14.252}, "sites": [["Mn", "1a", 0, 0, 0], ["Mn", "2g", 0, 0, 0.2434], ["Ni", "1c", 0.5, 0.5, 0], ["Ni", "1d", 0.5, 0.5, 0.5], ["Ni", "2h", 0.5, 0.5, 0.246], ["Ni", "4i", 0, 0.5, 0.1224], ["Ni", "4i", 0, 0.5, 0.367], ["Sb", "1b", 0, 0, 0.5]], "relaxed_in": "r²SCAN", "starting_structure": "a calculated one from the Alexandria database"}, "values": {"mean_charges_e": {"Mn": 0.68, "Ni": -0.2, "Sb": 0.32}, "charges_of_unlike_sites_e": {"Ni1": -0.21, "Ni2": -0.16, "Ni3": -0.19, "Ni4": -0.24, "Ni5": -0.17}, "mean_basin_volumes_Å3": {"Mn": 10.1, "Ni": 11.5, "Sb": 15.8}}, "ground_state": {"method": "r²SCAN", "program": "our DFT code", "energy_above_hull_meV_per_atom": 12, "magnetic_order": "ferromagnetic"}, "run_times": {"this_property": ["Our DFT code, r²SCAN single point with Bader charges (16 atoms, 1,296 k-points, spin-polarised): 2.0 min on 16 vCPUs (AMD EPYC)."]}}